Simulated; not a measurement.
{"formula": "Be2SiO4", "space_group": "R-3", "property": "relaxed structure and ground state", "method": {"name": "r²SCAN+D4", "program": "dft", "in_general": "The crystal is relaxed with density functional theory in a plane-wave PAW code, using r²SCAN+D4, with spin. That is r²SCAN, a meta-GGA functional, with the D4 correction for dispersion forces. DFT starts from a learned potential's guess (PET-MAD or PET-OMat) where that lies near the starting structure, and from the starting structure too where the guess goes far. A few collinear magnetic orders are tried wherever a moment survives, and the relaxation keeps the starting symmetry unless such an order lowers it. All this is at 0 K, for perfectly ordered crystals, without zero-point energy, spin–orbit coupling or a Hubbard U. D4 adds an attraction between pairs of atoms, whose strength goes by their elements, their numbers of neighbours and their estimated charges, and a term for triples. For many elements the pairs' strength can change abruptly with the number of neighbours, which put steps of up to 40 meV per atom in the energies of their measured crystals as we scaled the cells. Such steps turned up with Be, Na, Mg, K, Ca, Cr, Mn, Fe, Co, Ni, Rb, Sr, Tc, Ru, Pd, In, Sn, Cs, Ba, Eu, Re, Os, Tl and Pb, though seldom with some of them. Smaller ones, of up to about 7 meV per atom, also turned up with some of the other elements, most often Mo and W."}, "notes": ["The dispersion term of r²SCAN+D4 can change abruptly with an atom's number of neighbours. As we scaled measured crystals' cells, this put steps of up to 23 meV per atom in the energies of some with Be. We didn't check this crystal or its elements' references for such a step. One could make its cell and energy wrong."], "structure": {"cell": {"a": 12.432, "c": 8.222}, "sites": [["Be", "18f", 0.0157, 0.21, 0.4156], ["Be", "18f", 0.0175, 0.2118, 0.0844], ["Si", "18f", 0.016, 0.2116, 0.7499], ["O", "18f", 0.0002, 0.6673, 0.5834], ["O", "18f", 0.0868, 0.2089, 0.5845], ["O", "18f", 0.0879, 0.2095, 0.2498], ["O", "18f", 0.0879, 0.2099, 0.9154]], "relaxed_in": "r²SCAN+D4", "starting_structure": "a measured one from the Crystallography Open Database", "before_relaxation": {"space_group": "R-3", "cell": {"a": 12.472, "c": 8.251}, "sites": [["Be", "18f", 0.0159, 0.2102, 0.4156], ["Be", "18f", 0.0178, 0.2119, 0.0846], ["Si", "18f", 0.016, 0.2116, 0.7499], ["O", "18f", 0.0001, 0.6672, 0.5834], ["O", "18f", 0.0866, 0.2089, 0.5849], ["O", "18f", 0.0885, 0.2097, 0.2497], ["O", "18f", 0.0878, 0.2101, 0.915]]}}, "values": {"volume_Å3_per_atom": 8.73, "density_g_per_cm3": 2.99, "formation_energy_eV_per_atom": -3.061, "band_gap_eV": 6.74, "least_direct_gap_eV": 6.78, "magnetic_order": "none"}, "measured": ["Measured at an unlisted temperature: a = 12.472 Å and c = 8.251 Å (Downs and Gibbs, American Mineralogist 72, 769, 1987; COD 9001088). The relaxed volume is 1.0% smaller. In the measured cell, the relaxed fractional coordinates put every atom within 0.01 Å of its measured place."], "notes_on_the_results": {"notes": ["Relaxed Be₂SiO₄: space group R-3, 42 atoms in the primitive cell, 8.73 Å³ per atom, 2.99 g/cm³", "Neighbours: Be1 and Be2 have 4 O at 1.63 to 1.65 Å [BeO₄ tetrahedron, angles 108 to 114°]. Si has 4 O at 1.63 Å [SiO₄ tetrahedron]. O1, O2, O3 and O4 have 1 Si at 1.63 Å and 2 Be at 1.63 to 1.65 Å. The shortest Be–Be distance is 2.72 Å, Be–Si 2.75 Å and Si–Si 3.71 Å.", "Formation energy: −3.061 eV per atom, from hcp Be (space group P6_3/mmc), Si (space group Fd-3m) and O₂ molecules.", "Magnetism: no moments survive from a start with parallel spins.", "Band gap (r²SCAN+D4): 6.74 eV, indirect, from a point near k = (0, 0, 0.39) to Γ. At their nearest, the two edges' k-points lie 0.30 Å⁻¹ apart. The least direct gap is 6.78 eV, at Γ. Here k is in the reciprocal axes of the conventional cell."]}, "run_times": {"this_calculation": ["The learned potential PET-MAD, first guess at the structure, which DFT may not use (42 atoms): 22 s on 4 vCPUs (AMD EPYC).", "r²SCAN+D4 single point, 2 runs (42 atoms): 6 s (3×3×3 k-mesh, spin-polarised) and 7 s (5×5×5 k-mesh) on 16 vCPUs (AMD EPYC).", "r²SCAN+D4 relaxation (42 atoms, 3×3×3 k-mesh, 5 steps): 10 s on 16 vCPUs (AMD EPYC).", "r²SCAN+D4 single point with band energies, 3 runs (42 atoms, 3×3×3 k-mesh): from 4 s (bands at 7 k-points) to 12 s (bands at 51 k-points) on 16 vCPUs, summing to 25 s.", "Together these used 14 vCPU-minutes."]}}